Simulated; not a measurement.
{"formula": "Gd7RuI12", "space_group": "R-3", "property": "vacancy", "of": {"defect": "Gd vacancy", "site": ["Gd", "3a", 0, 0, 0], "charge": 0}, "method": {"name": "r²SCAN+rVV10 supercell, relaxed in a fixed cell", "program": "dft", "known_error": "In 25 pure metals the vacancy's energy was 0.3 eV from the measured one on average and up to 1.1 eV off, and five vacancies other than O's in compounds with a gap were 0.2 to 1.1 eV too low; no alloy or metallic compound was checked, and of magnetic compounds only two oxides, whose O vacancies were 0.3 and 0.9 eV too high."}, "notes": ["It is in an antiferromagnetic supercell of 80 atoms that repeats every 11.4 Å.", "In the compound the chemical potential of Gd is at most its element's, and wherever it is lower, the vacancy costs less by as much.", "Only the neutral defect was calculated, though in a crystal with a gap a charged one may cost less.", "An element's sites are numbered in the order in which the structure lists them.", "The values leave out spin–orbit coupling.", "The remaining notes are on the crystal's structure and ground state.", "The ground state's band edges weren't searched for again with spin–orbit coupling, so its gap with that may be too wide. The ground state's two gaps alone don't show whether spin–orbit coupling has inverted the bands.", "Without a U, the gap in r²SCAN+rVV10 of a compound with moments on an open d shell can be several times too narrow.", "With spin–orbit coupling a gap in r²SCAN+rVV10 is usually too narrow, unless the bands are inverted, so it needn't be nearer the real one than the gap without.", "The magnetic orders were compared without spin–orbit coupling, which is strong on Ru, and can change which is lowest.", "r²SCAN+rVV10 can choose the wrong magnetic order, or give one to a crystal that really has none."], "values": {"formation_energy_with_its_atom_put_in_its_element_eV": 0.35, "the_same_with_no_atom_moved_eV": 0.8, "element_as": "ferromagnetic hcp Gd (space group P6_3/mmc)", "change_of_net_moment_muB": 6.1}, "structure": {"cell": {"a": 15.578, "c": 10.533}, "sites": [["Gd", "3a", 0, 0, 0], ["Gd", "18f", 0.0441, 0.1574, 0.3491], ["Ru", "3b", 0, 0, 0.5], ["I", "18f", 0.0208, 0.5876, 0.1628], ["I", "18f", 0.0532, 0.1888, 0.8426]], "relaxed_in": "r²SCAN+rVV10", "starting_structure": "a calculated one from the Open Quantum Materials Database"}, "ground_state": {"method": "r²SCAN+rVV10", "program": "dft", "energy_above_hull_meV_per_atom": 0, "magnetic_order": "antiferromagnetic"}, "notes_on_the_results": {"notes": ["Of the sites that DFT relaxed, the cheapest is Gd1.", "Relaxing moves the nearest atoms: 6 I by 0.02 Å inwards on average.", "The crystal's gap in r²SCAN+rVV10 is 0.24 eV, and the vacancy leaves 1.0 empty states in it, about 0.1 eV above the valence band.", "The vacancy is set against the supercell relaxed without it, which lies 0.05 eV under the undistorted crystal. A learned potential (PET-OMat) gave DFT its first guess, and found no other low minimum by pushing the atoms around this vacancy. Seven further starting structures for DFT, on one of the sites, had a new bond between two of the vacancy's anions, or one anion moved into the empty site. One of the first kind gave the lowest form, though those anions moved apart again. Its lead over the other forms may include the crystal's own gain. Such a starting structure might lower another site too. Also relaxed: Gd1 from its first guess, 0.02 eV higher (its largest move is I's 0.11 Å). Further sites were relaxed only with that potential, which puts a third Gd2 higher, though it can misrank them, but can't rule out Gd2 and another Gd2."]}, "run_times": {"this_property": ["The learned potential PET-OMat, relaxations of a supercell with a vacancy (79 atoms, 4 defect positions): 59 s on 16 vCPUs (AMD EPYC).", "r²SCAN+rVV10 relaxation in a fixed cell, 9 runs (4 k-points, spin-polarised): from 3.1 min (79 atoms, 6 steps) to 11 min (79 atoms, 16 steps) on 16 vCPUs (AMD EPYC), summing to 62 min.", "r²SCAN+rVV10 single point, 15 runs (spin-polarised): from 36 s (40 atoms, 8 k-points) to 14 min (79 atoms, 18 k-points) on 16 vCPUs (AMD EPYC), summing to 56 min.", "Together these used 32 vCPU-hours.", "Its runs, timed or not, include those on the perfect crystal, but not any shared ones behind its element's energy."]}}